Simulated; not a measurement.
{"formula": "C10H7ClN4O7", "space_group": "P-1", "property": "electric field gradients and quadrupole couplings", "method": {"name": "r²SCAN+rVV10", "program": "dft", "known_error": "In our tests on 74 crystals, 83 quadrupole couplings of various elements lay typically 10% from the measured ones, and within 25% four times in five, though small ones can be far off."}, "notes": ["The gradients are for atoms at rest. Vzz is the tensor's principal value of largest size. A coupling is the size of eQVzz/h, for the isotope's tabulated quadrupole moment Q (Stone, IAEA, INDC(NDS)-0833, 2021). A site's number counts its element's sites in the structure's order.", "Our tests had no ²H, and no ¹⁴N in a molecule. Where water or a CH₃, NH₃ or NH₄ group turns, a measured coupling is an average, and can be far smaller.", "The remaining notes are on the crystal's structure and ground state.", "In a crystal of molecules, the gap in r²SCAN+rVV10 was typically 35 to 45% narrower than by G₀W₀ in our tests."], "caution": "Some of these results are doubtful; see the notes after them.", "structure": {"cell": {"a": 7.127, "b": 9.334, "c": 9.227, "alpha": 83.56, "beta": 86.75, "gamma": 90.1}, "sites": [["C", "2i", 0.0041, 0.2179, 0.3701], ["C", "2i", 0.0106, 0.0025, 0.7487], ["C", "2i", 0.0812, 0.0847, 0.3389], ["C", "2i", 0.1745, 0.955, 0.8097], ["C", "2i", 0.1648, 0.7412, 0.6927], ["C", "2i", 0.1938, 0.5664, 0.1094], ["C", "2i", 0.2394, 0.2635, 0.5123], ["C", "2i", 0.2556, 0.8223, 0.7835], ["C", "2i", 0.2583, 0.0422, 0.4009], ["C", "2i", 0.3398, 0.6095, 0.2057], ["H", "2i", 0.0478, 0.8946, 0.2288], ["H", "2i", 0.0892, 0.4027, 0.0308], ["H", "2i", 0.3144, 0.5508, 0.3142], ["H", "2i", 0.3082, 0.3284, 0.5841], ["H", "2i", 0.3363, 0.7249, 0.2128], ["H", "2i", 0.4538, 0.1156, 0.5347], ["H", "2i", 0.4788, 0.5793, 0.1636], ["O", "2i", 0.0815, 0.6518, 0.0518], ["O", "2i", 0.1956, 0.4281, 0.092], ["O", "2i", 0.1902, 0.4962, 0.7389], ["O", "2i", 0.299, -0.0126, 0.0275], ["O", "2i", 0.2785, 0.174, 0.8652], ["O", "2i", 0.3424, 0.9299, 0.3817], ["O", "2i", 0.3648, 0.6061, 0.5601], ["N", "2i", 0.0823, 0.3068, 0.4584], ["N", "2i", 0.2593, 0.0458, 0.9081], ["N", "2i", 0.2463, 0.6033, 0.6608], ["N", "2i", 0.3273, 0.1395, 0.4866], ["Cl", "2i", 0.4612, 0.7617, 0.8529]], "relaxed_in": "r²SCAN+rVV10", "starting_structure": "a measured one from the Crystallography Open Database"}, "values": {"sites": {"C1": {"Vzz_1e21_V_per_m2": 2.52, "asymmetry": 0.46}, "C2": {"Vzz_1e21_V_per_m2": 3.41, "asymmetry": 0.3}, "C3": {"Vzz_1e21_V_per_m2": 1.61, "asymmetry": 0.29}, "C4": {"Vzz_1e21_V_per_m2": 2.29, "asymmetry": 0.88}, "C5": {"Vzz_1e21_V_per_m2": 2.53, "asymmetry": 0.76}, "C6": {"Vzz_1e21_V_per_m2": 4.14, "asymmetry": 0.83}, "C7": {"Vzz_1e21_V_per_m2": -3.71, "asymmetry": 0.88}, "C8": {"Vzz_1e21_V_per_m2": -2.54, "asymmetry": 0.32}, "C9": {"Vzz_1e21_V_per_m2": 3.15, "asymmetry": 0.73}, "C10": {"Vzz_1e21_V_per_m2": 1.06, "asymmetry": 0.56}, "H1": {"Vzz_1e21_V_per_m2": 2.75, "asymmetry": 0.05, "isotope": "2H", "quadrupole_coupling_size_MHz": 0.19, "highest_NQR_line_MHz": 0.145}, "H2": {"Vzz_1e21_V_per_m2": 2.24, "asymmetry": 0.17, "isotope": "2H", "quadrupole_coupling_size_MHz": 0.155, "highest_NQR_line_MHz": 0.123}, "H3": {"Vzz_1e21_V_per_m2": 2.78, "asymmetry": 0.03, "isotope": "2H", "quadrupole_coupling_size_MHz": 0.192, "highest_NQR_line_MHz": 0.145}, "H4": {"Vzz_1e21_V_per_m2": 2.7, "asymmetry": 0.09, "isotope": "2H", "quadrupole_coupling_size_MHz": 0.187, "highest_NQR_line_MHz": 0.144}, "H5": {"Vzz_1e21_V_per_m2": 2.8, "asymmetry": 0.04, "isotope": "2H", "quadrupole_coupling_size_MHz": 0.194, "highest_NQR_line_MHz": 0.147}, "H6": {"Vzz_1e21_V_per_m2": 2.37, "asymmetry": 0.21, "isotope": "2H", "quadrupole_coupling_size_MHz": 0.164, "highest_NQR_line_MHz": 0.132}, "H7": {"Vzz_1e21_V_per_m2": 2.78, "asymmetry": 0.03, "isotope": "2H", "quadrupole_coupling_size_MHz": 0.192, "highest_NQR_line_MHz": 0.146}, "O1": {"Vzz_1e21_V_per_m2": -13.2, "asymmetry": 0.33, "isotope": "17O", "quadrupole_coupling_size_MHz": 8.15, "highest_NQR_line_MHz": 2.39}, "O2": {"Vzz_1e21_V_per_m2": 12.3, "asymmetry": 0.17, "isotope": "17O", "quadrupole_coupling_size_MHz": 7.62, "highest_NQR_line_MHz": 2.27}, "O3": {"Vzz_1e21_V_per_m2": -22.5, "asymmetry": 0.52, "isotope": "17O", "quadrupole_coupling_size_MHz": 13.9, "highest_NQR_line_MHz": 3.98}, "O4": {"Vzz_1e21_V_per_m2": -22.6, "asymmetry": 0.59, "isotope": "17O", "quadrupole_coupling_size_MHz": 14.0, "highest_NQR_line_MHz": 3.95}, "O5": {"Vzz_1e21_V_per_m2": -22.5, "asymmetry": 0.59, "isotope": "17O", "quadrupole_coupling_size_MHz": 13.9, "highest_NQR_line_MHz": 3.94}, "O6": {"Vzz_1e21_V_per_m2": -13.6, "asymmetry": 0.41, "isotope": "17O", "quadrupole_coupling_size_MHz": 8.4, "highest_NQR_line_MHz": 2.44}, "O7": {"Vzz_1e21_V_per_m2": -22.4, "asymmetry": 0.55, "isotope": "17O", "quadrupole_coupling_size_MHz": 13.9, "highest_NQR_line_MHz": 3.96}, "N1": {"Vzz_1e21_V_per_m2": -8.32, "asymmetry": 0.13, "isotope": "14N", "quadrupole_coupling_size_MHz": 4.11, "highest_NQR_line_MHz": 3.22}, "N2": {"Vzz_1e21_V_per_m2": -1.66, "asymmetry": 0.4, "isotope": "14N", "quadrupole_coupling_size_MHz": 0.822, "highest_NQR_line_MHz": 0.699}, "N3": {"Vzz_1e21_V_per_m2": -1.88, "asymmetry": 0.21, "isotope": "14N", "quadrupole_coupling_size_MHz": 0.93, "highest_NQR_line_MHz": 0.746}, "N4": {"Vzz_1e21_V_per_m2": -3.93, "asymmetry": 0.73, "isotope": "14N", "quadrupole_coupling_size_MHz": 1.94, "highest_NQR_line_MHz": 1.81}, "Cl": {"Vzz_1e21_V_per_m2": 38.9, "asymmetry": 0.2, "Vzz_axis": "towards a neighbouring C", "isotope": "35Cl", "quadrupole_coupling_size_MHz": 76.9, "highest_NQR_line_MHz": 38.7}}}, "ground_state": {"method": "r²SCAN+rVV10", "program": "dft", "energy_above_hull_meV_per_atom": 430, "magnetic_order": "none"}, "notes_on_the_results": {"notes": ["By Löwdin's projections, Cl's p orbital along the axis of Vzz holds 1.21 electrons, and the two across it 1.92 each on average. These counts move charge from anions to cations, so they compare only between sites with like neighbours, and to about 0.03 electron. In our tests such counts followed large changes of a gradient, but not always those of about 10%.", "Where the asymmetry is near 1, Vzz's sign and axis say little.", "The remaining notes are on the crystal's structure and ground state.", "The crystal's relaxation moved far from the starting structure.", "Its volume ends 8% smaller than in the measured structure from which it began. The calculation leaves out thermal and zero-point expansion."]}, "run_times": {"this_property": ["r²SCAN+rVV10 single point with electric field gradients (58 atoms, 64 k-points): 48 s on 16 vCPUs (Intel Xeon).", "r²SCAN+rVV10 single point (58 atoms, 64 k-points): 29 s on 16 vCPUs (AMD EPYC).", "Together these used 21 vCPU-minutes."]}}